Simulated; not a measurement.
{"formula": "CaLa2ZnN", "space_group": "P4/mmm", "property": "orbital make-up of the electronic states", "method": {"name": "r²SCAN+rVV10, with Löwdin's projections of the states", "program": "our DFT code", "known_error": "In our tests on 61 crystals, our DFT code and VASP agreed within 0.05 eV on a centre and 1 point on a share nine times in ten, but another choice of orbitals often changes a share by 10 to 60% of itself, and typically moves a centre by 0.1 eV, or by 0.3 for an early metal's d and 0.7 for a metal's p."}, "notes": ["Our DFT code projects the states on free atoms' orbitals, made orthogonal by Löwdin's method, and our own script averages over energy, so counts and shares are approximate.", "A shell's centre is the mean energy of the middle 80% of its filled states, over all its element's atoms, and its marks are the means around their 10% and 90% points. Its count includes its share of the bonds, so a formally empty shell has one too.", "What a shell has below the lowest energy that is counted, as in the 2s bands of N, O and F, is left out, so its count can be short.", "In our tests against measurement (in arXiv:1505.05245 and arXiv:2007.11150), r²SCAN put the d states of Zn and Cd 1.6 to 3.2 eV too high.", "Energies are from the Fermi level, and states are counted down to −12 eV, or −17 for Zn 3d. A shell may have gaps between its marks, so its centre is a mean and needn't be a level. Weight in a distant band can pull a mark far out, and the centre too.", "Densities of states are of both spins, and are converged to about 5%, except beside narrow peaks and in dips. Those at the Fermi level are averaged over about 0.1 eV, so beside a steep edge they take in its tail.", "The rest of the states lies in shells that aren't named, such as most elements' outer s, or in no orbital, as between the atoms. Most metals' empty p shells aren't projected on, so their neighbours' counts and shares take in part of that weight.", "The empty d shell of Ca is projected on for the shares, and not for the counts.", "The d shells of Ca and La are wide enough to take in part of the neighbours' states, so their weight in the filled states and at the Fermi level can be too high.", "The f shell of La is empty in the free atom, so its count is mixed in from other states, and its weight in the filled states and at the Fermi level depends much on the projection."], "structure": {"cell": {"a": 5.071, "c": 4.814}, "sites": [["Ca", "1a", 0, 0, 0], ["La", "2e", 0, 0.5, 0.5], ["Zn", "1c", 0.5, 0.5, 0], ["N", "1b", 0, 0, 0.5]], "relaxed_in": "r²SCAN+rVV10", "starting_structure": "a calculated one from the Alexandria database"}, "values": {"filled_shells": {"La 5d": {"electrons_per_atom": 2.2, "centre_eV": -1.48, "lower_mark_eV": -3.9, "upper_mark_eV": -0.2}, "La 4f": {"electrons_per_atom": 0.2, "centre_eV": -1.73, "lower_mark_eV": -3.5, "upper_mark_eV": -0.2}, "Zn 3d": {"electrons_per_atom": 10.0, "centre_eV": -6.59, "lower_mark_eV": -6.6, "upper_mark_eV": -6.6}, "N 2p": {"electrons_per_atom": 4.2, "centre_eV": -2.86, "lower_mark_eV": -3.8, "upper_mark_eV": -1.7}}, "states_at_the_fermi_level_per_eV_per_atom": 0.79, "mean_states_per_eV_per_atom_in_ranges_from_the_fermi_level": {"−1.5 to 0 eV": 0.64, "−0.3 to 0 eV": 0.88, "0 to 0.3 eV": 0.68, "0 to 1.5 eV": 0.6}, "shares_at_the_fermi_level_percent": {"La 5d": 61, "Ca 3d": 11, "La 4f": 4, "N 2p": 1, "the rest": 22}, "states_at_the_fermi_level_per_eV_per_atom_of_its_element": {"Ca 3d": 0.43, "La 5d": 1.21, "La 4f": 0.082, "Zn 3d": 0.012, "N 2p": 0.044}}, "ground_state": {"method": "r²SCAN+rVV10", "program": "our DFT code", "energy_above_hull_meV_per_atom": 55, "magnetic_order": "none"}, "notes_on_the_results": {"notes": ["Within 1.5 eV of the Fermi level the density of states, per eV and atom and averaged over about 0.1 eV, is highest (1.17) at the upper end of that range. Within 1.5 eV of the Fermi level it is lowest (0.25) at −1.40 eV."]}, "run_times": {"this_property": ["Our DFT code, r²SCAN+rVV10 single point with density of states, 2 runs (5 atoms, 392 k-points, 2,366-point k-mesh for the density of states): 25 to 30 s each on 4 vCPUs (AMD EPYC).", "Of these, the runs added for the analysis of the shells (methods run: r²SCAN+rVV10) used 2.0 vCPU-minutes.", "Of these, the runs added for the analysis of the Fermi level (methods run: r²SCAN+rVV10) used 1.7 vCPU-minutes.", "A calculation may also rest on runs that weren't added for it."]}}